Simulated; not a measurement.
{"formula": "AgSbO3", "space_group": "Fd-3m", "property": "relaxed structure and ground state", "method": {"name": "BEEF-vdW", "program": "VASP 6.6.1", "in_general": "The crystal is relaxed with density functional theory in VASP, a plane-wave PAW code, using BEEF-vdW, a nonlocal van der Waals functional that was trained on molecules, solids and surfaces, with spin. DFT starts from a learned potential's guess (PET-MAD or PET-OMat) where that lies near the starting structure, and from the starting structure too where the guess goes far. A few collinear magnetic orders are tried wherever a moment survives, and the relaxation keeps the starting symmetry unless such an order lowers it. All this is at 0 K, for perfectly ordered crystals, without zero-point energy, spin–orbit coupling or a Hubbard U. VASP gives the energies, forces and stresses, and our own optimiser moves the atoms and the cell, with the stress corrected for the finite cutoff."}, "structure": {"origin_choice": 2, "cell": {"a": 10.484}, "sites": [["Ag", "16c", 0, 0, 0], ["Sb", "16d", 0.5, 0.5, 0.5], ["O", "48f", 0.4254, 0.125, 0.125]], "relaxed_in": "BEEF-vdW", "starting_structure": "a measured one from the Crystallography Open Database", "before_relaxation": {"space_group": "Fd-3m", "origin_choice": 2, "cell": {"a": 10.244}, "sites": [["Ag", "16c", 0, 0, 0], ["Sb", "16d", 0.5, 0.5, 0.5], ["O", "48f", 0.426, 0.125, 0.125]]}}, "values": {"volume_Å3_per_atom": 14.41, "density_g_per_cm3": 6.4, "formation_energy_eV_per_atom": -0.977, "band_gap_eV": 0.18, "least_direct_gap_eV": 0.19, "magnetic_order": "none"}, "measured": ["Measured at 298 K: a = 10.244 Å (Laurita et al., Inorganic Chemistry, 2013; COD 4336321). The relaxed volume is 7.2% larger. In the measured cell, the relaxed fractional coordinates put every atom within 0.01 Å of its measured place."], "notes_on_the_results": {"notes": ["Relaxed AgSbO₃: space group Fd-3m, 20 atoms in the primitive cell, 14.41 Å³ per atom, 6.40 g/cm³", "Neighbours: Ag has 6 O at 2.61 Å. Sb has 6 O at 2.01 Å [SbO₆ octahedron, angles 85 to 95°]. O has 2 Sb at 2.01 Å (134° apart) and 2 Ag at 2.61 Å. The shortest Ag–Ag distance is 3.71 Å, Ag–Sb 3.71 Å and Sb–Sb 3.71 Å.", "Formation energy: −0.977 eV per atom, from fcc Ag (space group Fm-3m), rhombohedral Sb (space group R-3m) and O₂ molecules.", "Magnetism: no moments. No lower state came from starting with parallel or opposed spins.", "Band gap (BEEF-vdW): 0.18 eV, indirect, from L to Γ. The least direct gap is 0.19 eV, at Γ."]}, "run_times": {"this_calculation": ["VASP, BEEF-vdW single point, 4 runs (20 atoms): from 39 s (3×3×3 k-mesh, light settings) to 1.7 min (4×4×4 k-mesh) on 32 vCPUs (AMD EPYC), summing to 4.6 min.", "The learned potential PET-OMat, finite-difference Hessian to precondition DFT's relaxation, 2 runs (20 atoms): 9 s each on 4 vCPUs.", "VASP, BEEF-vdW relaxation, 2 runs (20 atoms, 4×4×4 k-mesh, 3 steps): 3.2 to 7.0 min each on 32 vCPUs (AMD EPYC).", "VASP, BEEF-vdW single point with band energies (20 atoms, 4×4×4 k-mesh, bands at 43 k-points): 5.3 min on 32 vCPUs (AMD EPYC).", "Together these used 11 vCPU-hours."]}}